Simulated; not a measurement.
{"formula": "SrIrO3", "space_group": "C2/c", "property": "magnetic ground state among collinear orders", "method": {"name": "r²SCAN", "program": "The DFT code, and the DFT code for spin–orbit coupling, in r²SCAN's locally collinear form", "known_error": "On oxides and halides that come out as metals without a U in our tests, it told rightly whether a magnet has a net moment or is an antiferromagnet in 25 of 44, and gave moments to 32 of 38 that have no magnetic order. Its competing phases and elements may have used any of our builds. Put on one zero, their energies agreed within 0.13 meV per atom in nine of ten, but about one magnetic run in fifty ended in another state."}, "notes": ["The moments are spins alone, and a site's is that within a sphere whose radius is about 0.4 of its atom's shortest bond. That holds only a third to three quarters of a 4d or 5d ion's spin.", "A label such as O1 counts that element's sites, in the structure's order.", "The values with spin–orbit coupling rest on a further run, with no atom moved and the spins started along c. All the others leave it out.", "The crystal's structure is within 0.1 Å of space group R-3c.", "Without a U, r²SCAN can turn an insulating oxide or halide with moments into a metal.", "The magnetic orders were compared without spin–orbit coupling, which is strong on Ir, and can change which is lowest.", "r²SCAN can give a metal moments that are too large, or that the real one lacks, and can choose the wrong order."], "caution": "Some of these results are doubtful; see the notes after them.", "values": {"magnetic_order": "ferromagnetic", "kind_of_order_is_decided_in_this_method": true, "net_moment_μB_per_formula_unit": 1.0, "magnetisation_T": 0.19, "site_moments_μB": {"Ir": 0.47, "O1": 0.11, "O2": 0.11}, "spin_polarisation_at_fermi_level_percent": -90, "with_spin_orbit": {"sizes_of_spin_moments_μB": {"Ir": 0.21}, "net_spin_moment_μB_per_formula_unit": 0.44}, "without_it_on_the_same_k_points": {"sizes_of_spin_moments_μB": {"Ir": 0.47}, "net_spin_moment_μB_per_formula_unit": 1.0}, "list_of_orders": [{"order": "parallel spins", "energy_meV_per_magnetic_atom": 0}, {"order": "spins opposed in 1/3 of the Ir–Ir pairs at 3.95 Å and 2/3 at 5.49 Å (0.3 μB on Ir)", "energy_meV_per_magnetic_atom": 23}, {"order": "spins opposed in 1/3 of the Ir–Ir pairs at 3.95 Å and 1/3 at 5.49 Å (0.4 μB on Ir)", "energy_meV_per_magnetic_atom": 26}, {"order": "spins opposed in 1/3 of the Ir–Ir pairs at 3.95 Å and 2/3 at 5.49 Å (0.4 μB on Ir)", "energy_meV_per_magnetic_atom": 27}]}, "structure": {"cell": {"a": 9.409, "b": 5.671, "c": 5.496, "beta": 123.1}, "sites": [["Sr", "4e", 0, 0.2486, 0.25], ["Ir", "4c", 0.25, 0.25, 0], ["O", "4e", 0, 0.6749, 0.25], ["O", "8f", 0.2112, 0.0327, 0.679]], "relaxed_in": "r²SCAN", "starting_structure": "a calculated one from the Open Quantum Materials Database"}, "ground_state": {"method": "r²SCAN", "program": "The DFT code, and the DFT code for spin–orbit coupling, in r²SCAN's locally collinear form", "energy_above_hull_meV_per_atom": 57}, "notes_on_the_results": {"notes": ["By their coarse meshes of k-points, the list's energies can be several meV off.", "The polarisation is averaged over about 0.1 eV, and is negative since it favours the minority spin.", "The crystal lies 57 meV per atom above another structure of this formula, one built by analogy with a form of CaIrO₃, in space group Cmcm.", "Another structure of this formula, one from the Materials Project in space group C2/c, lies 21 meV per atom below the crystal.", "The pairs that O bridges at over 140° are Ir–O–Ir at 3.95 Å (156 to 157°).", "This is the lowest state found from ten collinear starts. The list's distances and energies, per Ir, are from rougher runs with fewer k-points, on the structure relaxed from parallel spins. With the two compared states relaxed and with the full k-points, the best other state of short period lies 18.8 meV per Ir higher. An order that turns over less often, as with two layers up and two down, or unevenly, as with one spin in four, lies closer to parallel spins, at +15.8 meV per Ir with the full k-points, but isn't counted as the best other state. The list leaves out further states, from +39 up.", "The majority spin has a gap of 1.00 eV, with the Fermi level within 0.05 eV of its lower edge.", "The run with the coupling was started afresh, and also from larger moments. The starts ended within 0.1 meV per atom of each other, and the first is given. The spins' common axis was held where it started, and another may be lower in energy.", "With spin–orbit coupling, Ir's spin density can point many ways within each atom, and r²SCAN has no unique form for that. The run with it takes the locally collinear form, which follows the spin's direction at each point. The gap and Ir's spin can depend strongly on that choice, and on the code. The projected form, which is the DFT code's default and takes only the spin along one axis, tends to give narrower gaps, and the multicollinear form wider ones. None is known to be the most accurate.", "The integral of the spin density's size, whatever its direction, is 0.47 μB per formula unit with the coupling and 1.03 without it."]}}